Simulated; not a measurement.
{"formula": "CaSO4", "space_group": "P6_422", "property": "lattice thermal conductivity", "of": {"temperature_K": 300}, "method": {"name": "the phonons' Boltzmann equation with three-phonon, four-phonon and isotope scattering, and wave-like tunnelling between branches, on forces from r²SCAN", "program": "The DFT code, and phono3py 4.13, with our own scripts for the force constants, the four-phonon rates and the isotopes' scattering", "known_error": "In our test of r²SCAN near 300 K on 44 crystals that are bonded in three dimensions, it lay typically 13% above single crystals' measured values and 50% above polycrystals', and one in ten was off by a factor of 2. Our first tests had four-phonon rates from the quartic constants alone. With this record's method, on r²SCAN's or r²SCAN+rVV10's forces from the DFT code, 68 crystals' conductivities near 300 K lay a median of 12% above their measured values, and missed them by a factor of 1.3 on average. Most of those have no molecular ion."}, "notes": ["The conductivity is a mean over directions, for the perfect lattice as it is at 0 K, whether or not that survives to this temperature.", "The force constants were fitted to the forces in 78 randomly displaced supercells, with Born charges found by perturbation theory with r²SCAN.", "The strongest bonds set the cubic forces' share, which says little of a loosely held atom.", "The carriers' medians are weighted by the heat that each mode carries, and that of the free path needn't be the product of the other two. These medians follow whichever modes still carry the heat, so more scattering can raise them.", "Branches are counted from the lowest at each wavevector.", "The phonons' mesh has 441 wavevectors, and a listed mode's share of the heat is that of all its equivalent wavevectors together. The modes nearest Γ also stand for the longer waves that the mesh misses, so their shares, and those of the lowest frequencies, depend on the mesh.", "Tunnelling between branches is in the conductivity, and is left out of the shares of the heat and of the medians.", "The grains' walls are taken to scatter every phonon. The values by axis within one grain have the bulk crystal's tunnelling.", "Wavevectors q are in the reciprocal axes of the conventional cell.", "The remaining notes are on the crystal's structure and ground state.", "A real form can lie above another if it is made at high pressure or temperature. DFT can also misrank two forms, as r²SCAN puts rutile above anatase, and hcp Co above bcc.", "The gap in r²SCAN is typically 20 to 30% too narrow, by our tests."], "caution": "Some of these results are doubtful; see the notes after them.", "values": {"conductivity_W_per_m_K": 2.8, "conductivity_by_axis_W_per_m_K": {"a": 2.4, "b": 2.4, "c": 3.8}, "isotopically_pure_conductivity_W_per_m_K": 2.8, "conductivity_in_100_nm_grains_W_per_m_K": 2.3, "conductivity_by_axis_within_one_100_nm_grain_W_per_m_K": {"a": 1.9, "b": 1.9, "c": 3.0}, "frequency_below_which_heat_is_carried_in_100_nm_grains_cm-1": {"50%": 72, "90%": 191}, "percent_of_heat_by_the_lowest_three_branches_in_100_nm_grains": 57, "lattice_thermal_diffusivity_mm2_per_s": 1.5, "isochoric_heat_capacity_MJ_per_m3_K": 1.85, "heat_carriers": {"median_free_path_nm": null, "median_speed_km_per_s": 3.1, "median_lifetime_ps": null, "percent_of_heat_capacity_that_carries_half_the_heat": null}, "frequency_below_which_heat_is_carried_cm-1": {"50%": 63, "90%": 180}, "percent_of_heat_by_frequency_cm-1": {"0 to 25": 7, "25 to 50": 23, "50 to 75": 32, "75 to 100": 14, "100 to 125": 5, "125 to 150": 5, "150 to 175": 4, "175 to 200": 5, "200 to 225": 2, "over 225": 5}, "percent_of_heat_by_branch": {"1": 23, "2": 28, "3": 12, "4": 14, "5": 2, "6": 2, "7 to 54": 20}, "modes_that_carry_the_most_heat": [{"branch": 2, "at": "q = (1/7, 0, 0)", "equivalent_wavevectors": 6, "frequency_cm-1": 28, "speed_km_per_s": 3.5, "lifetime_ps": null, "percent_of_heat": null}, {"branch": 4, "at": "q = (1/7, 0, 1/9)", "equivalent_wavevectors": 12, "frequency_cm-1": 63, "speed_km_per_s": 6.0, "lifetime_ps": null, "percent_of_heat": null}, {"branch": 3, "at": "q = (1/7, 0, 0)", "equivalent_wavevectors": 6, "frequency_cm-1": 50, "speed_km_per_s": 6.1, "lifetime_ps": null, "percent_of_heat": null}, {"branch": 1, "at": "q = (0, 0, 1/9)", "equivalent_wavevectors": 2, "frequency_cm-1": 21, "speed_km_per_s": 3.5, "lifetime_ps": null, "percent_of_heat": null}, {"branch": 2, "at": "q = (0, 0, 1/9)", "equivalent_wavevectors": 2, "frequency_cm-1": 21, "speed_km_per_s": 3.5, "lifetime_ps": null, "percent_of_heat": null}, {"branch": 2, "at": "q = (1/7, 0, 1/9)", "equivalent_wavevectors": 12, "frequency_cm-1": 41, "speed_km_per_s": 4.0, "lifetime_ps": null, "percent_of_heat": null}, {"branch": 1, "at": "q = (1/7, 0, 1/9)", "equivalent_wavevectors": 12, "frequency_cm-1": 31, "speed_km_per_s": 2.6, "lifetime_ps": null, "percent_of_heat": null}, {"branch": 1, "at": "q = (2/7, 1/7, 1/9)", "equivalent_wavevectors": 24, "frequency_cm-1": 53, "speed_km_per_s": 3.8, "lifetime_ps": null, "percent_of_heat": null}], "heat_capacity_weighted_anharmonic_linewidth_percent_of_frequency": 2.4, "cubic_forces_at_classical_thermal_displacements_percent_of_harmonic": 14, "four_phonon_percent_of_heat_carrying_phonons_scattering": 11, "tunnelling_percent_of_conductivity": 14}, "measured": ["Measured on CaSO4 (anhydrite, Cmcm): thermal conductivity 4.76 W/(m K) (polycrystal, 298 K, average over crystal orientations).", "Measured on CaSO4 (anhydrite, Cmcm): thermal conductivity 5.4 W/(m K) (293 K).", "Measured on CaSO4 (anhydrite, Cmcm): thermal conductivity 4.76 W/(m K) (polycrystal, 298 K, mineral aggregate, average over orientations).", "Measured on CaSO4 (anhydrite, Cmcm): thermal conductivity 5.1 W/(m K) (298 K, average of literature measurements, mostly 20-35 C).", "Measured on CaSO4 (anhydrite, Cmcm): thermal conductivity 5.6 W/(m K) (298 K, k11 tensor component).", "Measured on CaSO4 (Cmcm): thermal conductivity 5.23 W/(m K) (polycrystal, 98.9% dense, 302 K, steady-state measurement on a machined disk).", "Measured on CaSO4 (anhydrite, Cmcm): thermal conductivity 4.77 W/(m K) (298 K)."], "structure": {"cell": {"a": 6.987, "c": 6.28}, "sites": [["Ca", "3c", 0.5, 0, 0], ["S", "3d", 0.5, 0, 0.5], ["O", "12k", 0.1363, 0.4472, 0.6917]], "relaxed_in": "r²SCAN", "starting_structure": "a measured one from the Crystallography Open Database"}, "ground_state": {"method": "r²SCAN", "program": "dft", "energy_above_hull_meV_per_atom": 13, "magnetic_order": "none"}, "notes_on_the_results": {"notes": ["The isotopes' scattering is by Tamura's formula, with each atom's density of modes from our own sum over 18,518 wavevectors, in place of phono3py's widths.", "The four-phonon rates are our own sum of the golden rule. Beside the quartic constants, their amplitude has the cubic ones in second order, which cancel much of the quartic term where stiff bonds swing.", "Resonances, which the three-phonon rates already count, are subtracted from the four-phonon ones, and a rate that then falls below zero is set to zero.", "In a piezoelectric crystal single modes' lifetimes are sensitive to the dynamical quadrupoles, which are left out. So the listed modes have no lifetimes or shares of the heat, and only the speed is given for the carriers.", "The conductivity would be 13% higher without four-phonon scattering, and unchanged in the relaxation-time approximation.", "Our own correction for the longest sound waves, which phono3py's mesh samples poorly, gives 11% of the conductivity.", "Tunnelling isn't calculated again for the mean values without four-phonon scattering, with one isotope of each element and in grains, but is held at 0.41 W/(m K).", "By the fitted force constants, the lowest optical mode at Γ is 42 cm⁻¹, moving the atoms mostly perpendicular to c, with 56% of its kinetic energy on O, 29% on S and 14% on Ca; and the lowest mode of the waves that double the cell, at M, is 28 cm⁻¹, moving the atoms mostly perpendicular to c, with 51% of its kinetic energy on O, 25% on S and 24% on Ca. Under 40 cm⁻¹ the fit can be off by tens of cm⁻¹, and can hide a weak instability.", "A separate calculation of its harmonic spectrum, by frozen waves, found no imaginary mode at its own wavevectors.", "The remaining notes are on the crystal's structure and ground state.", "The crystal's relaxation began in space group C222 with 18 atoms in the primitive cell, and ended within 0.03 Å of the higher symmetry of space group P6_422.", "The crystal lies 13 meV per atom above another structure of this formula, a measured one (COD 9017811) in space group Cmcm."]}, "run_times": {"this_property": ["Drawing of randomly displaced supercells: 2 s on 4 vCPUs (AMD EPYC).", "r²SCAN single point, 36 runs: from 11 s (54 atoms, 2 k-points) to 30 s (90 atoms, 2 k-points) on 4 vCPUs (AMD EPYC), summing to 13 min.", "r²SCAN single point, 46 runs: from 8 s (72 atoms, 4 k-points) to 25 s (90 atoms, 2×2×2 k-mesh) on 16 vCPUs (AMD EPYC), summing to 9.7 min.", "r²SCAN DFPT permittivity and Born charges with their ground state (18 atoms, 4×4×4 k-mesh, further k-points of its own for the field's response): 11 s on 16 vCPUs (AMD EPYC).", "phono3py and our own script, phonon Boltzmann transport with three-phonon scattering and randomly sampled four-phonon processes, after a fit of force constants to given forces (18 atoms, 441 three-phonon q-points): 10 min on 16 vCPUs (AMD EPYC).", "Together these used 6.3 vCPU-hours."]}}